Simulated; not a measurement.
{"formula": "MgSn(SO4)2", "space_group": "C2/m", "property": "large polarons", "method": {"name": "r²SCAN, by Fröhlich's model and Feynman's solution of it, from the band masses, the Born charges and the vibrations at Γ", "program": "dft", "known_error": "In our tests on six simple semiconductors and halides, the electrons' coupling lay within 20% of the value that follows from measurements in five (listed by Devreese, arXiv:cond-mat/0004497) and was half of it in CuCl (whose measured phonon we took from memory), and holes, edges of d or f bands and compounds of Pb, Bi or Po weren't tested."}, "notes": ["Spin–orbit coupling is left out. Where an edge is made of the levels of Sn, other than s levels, it can change that carrier's mass severalfold, and the other values change with the mass.", "Masses are in electron masses, at the polar phonons' energy from each band edge, and α is the Fröhlich coupling. The model leaves out short-range forces, which can trap a carrier whatever its α.", "Here k is in the reciprocal vectors of the cell that is given.", "The remaining notes are on the crystal's structure and ground state.", "The gap in r²SCAN is typically 20 to 30% too narrow, by our tests."], "caution": "Some of these results are doubtful; see the notes after them.", "structure": {"cell": {"a": 8.174, "b": 5.226, "c": 7.344, "beta": 92.96}, "sites": [["Mg", "2a", 0, 0, 0], ["Sn", "2c", 0, 0, 0.5], ["S", "4i", 0.3643, 0, 0.223], ["O", "4i", 0.2382, 0, 0.0764], ["O", "4i", 0.2991, 0, 0.4071], ["O", "8j", 0.0307, 0.2678, 0.7925]], "relaxed_in": "r²SCAN", "starting_structure": "a calculated one from the Alexandria database"}, "values": {"electron_frohlich_coupling": null, "electron_polaron_binding_meV": null, "electron_polaron_mass_m_e": null, "hole_frohlich_coupling": null, "hole_polaron_binding_meV": null, "hole_polaron_mass_m_e": null, "mean_longitudinal_polar_phonon_meV": null}, "ground_state": {"method": "r²SCAN", "program": "dft", "energy_above_hull_meV_per_atom": 51, "magnetic_order": "none"}, "notes_on_the_results": {"notes": ["A vibration at Γ is too near zero to tell whether the crystal would distort. It lies at 11i cm⁻¹, and its kinetic energy is 63% Sn and 23% O.", "ε∞ is 2.99. What follows is for the undistorted crystal, and leaves out any vibration that stays imaginary with the long wave's own field. By the others, 1/ε∞ − 1/ε₀, as a mean over directions, is 0.336. The longitudinal polar modes that screen most lie between 7 and 143 meV. One mean stands for them only roughly. Of all this, only ε∞ counts as a value.", "Electrons, at the zone-boundary point k = (0.5, 0.5, 0): the conductivity mass is 1.3, and α uses ⟨√m⟩² = 1.4. Summed over the polar modes, α is 10.26, and with a mean phonon of 28 meV the length √(ħ/2mω) is 9.8 Å. The polaron is bound by 395 meV, and its mass is 240. By direction and band, the masses run from about 0.87 to 2.7 or more, so one mass stands for them only roughly. The polaron's binding and mass are unsure, since so strongly coupled a carrier may well trap itself and hop, which a large polaron's model doesn't describe. None of these numbers for the electrons counts as a value, since the crystal may distort.", "Holes, at a point near k = (0.02, 0.42, 0.5): the conductivity mass is 1.9, and α uses ⟨√m⟩² = 2.0. Summed over the polar modes, α is 12.31, and with a mean phonon of 28 meV the length √(ħ/2mω) is 8.2 Å. The polaron is bound by 532 meV, and its mass is 960. With the band's anisotropy, the coupling is taken to add to the polaron's mass as α = 13.62 would in a round band. By direction and band, the masses run from about 1.3 to 5.1 or more, so one mass stands for them only roughly. The polaron's binding and mass are unsure, since so strongly coupled a carrier may well trap itself and hop, which a large polaron's model doesn't describe. None of these numbers for the holes counts as a value, since the crystal may distort."]}, "run_times": {"this_property": ["r²SCAN DFPT Γ-point phonons, permittivity and Born charges with their ground state (12 atoms, 63 k-points, further k-points of its own for the field's response): 10 s on 16 vCPUs (AMD EPYC).", "r²SCAN single point with band energies, 2 runs (12 atoms, 63 k-points): 10 s (bands at 189 k-points) and 28 s (bands at 393 k-points) on 16 vCPUs (Intel Xeon).", "r²SCAN single point with band energies (12 atoms, 63 k-points, bands at 1 k-point): 19 s on 4 vCPUs (Intel Xeon).", "Together these used 14 vCPU-minutes."]}}